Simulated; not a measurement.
{"formula": "Mn2N", "space_group": "C2/m", "property": "altermagnetism and spin splitting", "method": {"name": "r²SCAN", "program": "dft", "known_error": "Its classing of a given order agreed with a second analysis for all 137 antiferromagnets in our tests, so it is as sure as the calculated order and structure."}, "notes": ["The remaining notes are on the crystal's structure and ground state.", "r²SCAN can give a metal moments that are too large, or that the real one lacks, and can choose the wrong order.", "r²SCAN's large moments on Mn made several metals' volumes over 5% too large in our tests."], "values": {"is_altermagnet": false, "largest_spin_moment_within_a_sphere_μB": 3.14}, "measured": ["Measured on Mn2N (orthorhombic, Pbcn): ordered moment 1.6 μB (for Mn, 120 K).", "Measured on Mn2N (ξ-Fe2N type, Pbcn): ordered moment 1.4 μB (for Mn, 230 K, neutron diffraction)."], "structure": {"cell": {"a": 4.834, "b": 3.03, "c": 4.527, "beta": 92.1}, "sites": [["Mn", "4i", 0.3201, 0, 0.743], ["N", "2a", 0, 0, 0]], "relaxed_in": "r²SCAN", "starting_structure": "a calculated one from the Materials Project"}, "ground_state": {"method": "r²SCAN", "program": "dft", "energy_above_hull_meV_per_atom": 4, "magnetic_order": "antiferromagnetic"}, "notes_on_the_results": {"notes": ["In the calculated order, spins are opposed in all of the Mn–Mn pairs at 2.74 Å and in 5/6 at 2.85 Å. The real crystal's pattern can be another.", "It isn't an altermagnet, since a translation takes one spin's atoms to the other's, which makes the two spins' bands the same at every k-point. None of the orders that were searched is one.", "The remaining notes are on the crystal's structure and ground state.", "The crystal's relaxation began in space group P-3m1 with 3 atoms in the primitive cell, and didn't keep that symmetry."]}}